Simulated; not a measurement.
{"formula": "CoPd2Pt6", "space_group": "P-6m2", "property": "magnetic ground state among collinear orders", "method": {"name": "r²SCAN", "program": "dft", "known_error": "On metals of V to Ni other than oxides and halides in our tests, it told rightly whether a magnet has a net moment or is an antiferromagnet in 82 of 96, made strong magnets' net moments 14% too large on average, and gave moments to 13 of 22 that have no magnetic order. Its competing phases and elements may have used any of our builds. Put on one zero, their energies agreed within 0.13 meV per atom in nine of ten, but about one magnetic run in fifty ended in another state."}, "notes": ["The moments are spins alone, and a site's is that within a sphere whose radius is about 0.4 of its atom's shortest bond.", "A label such as Pt1 counts that element's sites, in the structure's order.", "The values with spin–orbit coupling rest on a further run, with no atom moved and the spins started along c. All the others leave it out.", "r²SCAN puts the magnetic metals Cr, Fe and Co too low in energy beside many of their compounds, so one that has been made can seem unstable, most of all where that element is among its competing phases.", "Plain r²SCAN's moments in the antiferromagnetic metals that we tested were about right where the measured ones are large, but 1 to 2 μB too high where those are about 2 μB or less. Plain r²SCAN also gives moments, small or large, to many metals that have no magnetic order."], "caution": "Some of these results are doubtful; see the notes after them.", "structure": {"cell": {"a": 2.725, "c": 21.004}, "sites": [["Co", "1a", 0, 0, 0], ["Pd", "2h", "1/3", "2/3", 0.3266], ["Pt", "2g", 0, 0, 0.2142], ["Pt", "2g", 0, 0, 0.4378], ["Pt", "2h", "1/3", "2/3", 0.0988]], "relaxed_in": "r²SCAN", "starting_structure": "a calculated one from the Alexandria database"}, "values": {"magnetic_order": "antiferromagnetic", "kind_of_order_is_decided_in_this_method": true, "net_moment_μB_per_formula_unit": 0.0, "site_moments_μB": {"Co": [2.3, -2.3], "Pd": [0.25, -0.25], "Pt1": [0.22, -0.22], "Pt2": [0.03, -0.03], "Pt3": [0.41, -0.41]}, "with_spin_orbit": {"sizes_of_spin_moments_μB": {"Co": 2.28, "Pd": 0.26, "Pt": {"from": 0.07, "to": 0.37}}}, "without_it_on_the_same_k_points": {"sizes_of_spin_moments_μB": {"Co": 2.3, "Pd": 0.34, "Pt": {"from": 0.1, "to": 0.39}}}, "list_of_orders": [{"order": "parallel spins", "energy_meV_per_magnetic_atom": 0}, {"order": "the ground state's order (spins opposed in none of the Co–Co pairs at 2.73 Å, none at 4.72 Å and all at 20.96 Å)", "energy_meV_per_magnetic_atom": 1.8}, {"order": "spins opposed in 1/3 of the Co–Co pairs at 2.73 Å, 2/3 at 4.72 Å and all at 20.96 Å", "energy_meV_per_magnetic_atom": 120}, {"order": "spins opposed in 1/3 of the Co–Co pairs at 2.73 Å, 2/3 at 4.72 Å and none at 20.96 Å", "energy_meV_per_magnetic_atom": 120}]}, "ground_state": {"method": "r²SCAN", "program": "dft", "energy_above_hull_meV_per_atom": 73}, "notes_on_the_results": {"notes": ["By their coarse meshes of k-points, the list's energies can be several meV off.", "Spins are parallel out to 20.57 Å, and opposed in all of the Co–Co pairs at 21.00 Å and in all at 21.18 Å. The spins form alternating (001) layers, 21.0 Å apart.", "This is the lowest state found from nine collinear starts. The list's distances and energies, per Co, are from rougher runs with fewer k-points, on the structure relaxed from parallel spins. With the two compared states relaxed and with the full k-points, this state lies 4.0 meV per Co below parallel spins. The list leaves out further states, from +163 up."]}}